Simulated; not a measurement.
{"formula": "CaAu2", "space_group": "Imma", "property": "surface energy and work function", "of": {"face": "(0 0 1)", "termination": "2 Au, with Ca at 0.98 Å beneath it as cut"}, "method": {"name": "r²SCAN on a slab", "program": "dft", "known_error": "In our r²SCAN tests, work functions were 0.2 eV too low on average and up to 0.7 (37 faces of 16 crystals), and five elements' mean surface energies within 21% of measurement; compounds' are untested."}, "notes": ["The surface stress is rough: in our test on one face of a metal, it went from 0.8 to 1.9 N/m with the mesh and the thickness.", "The cut breaks 24.6 Ca–Au (3.19 to 3.48 Å) and 12.3 Au–Au (2.73 Å) bonds per nm², for the two new faces together.", "The slab is bare and stoichiometric. A learned potential (PET-OMat) chose its cut and starting positions, from which r²SCAN relaxed it. A reconstruction may have been missed, and no other thickness was tried.", "The values leave out spin–orbit coupling."], "caution": "The crystal's structure or ground state is in some doubt; see the notes after the results.", "structure": {"cell": {"a": 4.599, "b": 7.076, "c": 8.244}, "sites": [["Ca", "4e", 0, 0.25, 0.0423], ["Au", "8h", 0, 0.04, 0.6608]], "relaxed_in": "r²SCAN", "starting_structure": "a measured one from the Crystallography Open Database", "slab": {"atoms": 24, "thickness_A": 16.5, "surface_cell": {"a": 4.6, "b": 7.08, "gamma": 90.0}}}, "values": {"surface_energy_J_per_m2": 0.96, "work_function_eV": 4.37, "tensile_surface_stress_averaged_over_directions_N_per_m": 1.1, "outer_atoms_move_out_from_slab_middle_A": {"Au": -0.03}}, "ground_state": {"method": "r²SCAN", "program": "dft", "energy_above_hull_meV_per_atom": 0, "magnetic_order": "none"}, "notes_on_the_results": {"notes": ["Another cut of this face gives 0.95 J/m².", "The remaining notes are on the crystal's structure and ground state.", "Learned potentials relaxed some other structures of this formula and put them higher, and DFT didn't calculate them, so one may still be lower."]}, "run_times": {"this_property": ["The learned potential PET-OMat, first guess at the structure, which DFT may not use (6 atoms): 11 s on 4 vCPUs (AMD EPYC).", "The learned potential PET-OMat, screening and relaxations of candidate slabs, 4 runs (at most 112 atoms): from 42 s (1 face) to 2.6 min (12 faces) on 16 vCPUs (AMD EPYC), summing to 4.9 min.", "r²SCAN relaxation in a fixed cell, 6 runs (cell with vacuum, 4 steps): from 26 s (18 atoms, 64 k-points) to 50 s (24 atoms, 48 k-points) on 16 vCPUs (AMD EPYC), summing to 3.6 min.", "r²SCAN single point, 9 runs: from 18 s (6 atoms, 1,536 k-points) to 1.8 min (24 atoms, 96 k-points, cell with vacuum) on 16 vCPUs (AMD EPYC), summing to 6.6 min.", "Together these used 4.1 vCPU-hours.", "These runs were for 6 cuts of its faces together."]}}